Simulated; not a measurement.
{"formula": "CsMn2P6O18", "space_group": "P-1", "property": "band gap", "method": {"name": "HSE06, without phonons or spin–orbit coupling", "program": "dft", "known_error": "In our tests on 44 magnetic insulators of 3d metals, HSE06 missed the measured gap, mostly an edge of absorption, by 0.7 eV on average, and was usually too wide."}, "notes": ["Whether the gap is direct is judged in the zone of the magnetic cell, which is twice as large as the crystal's primitive cell and folds its bands.", "HSE06 can hold up moments and open a false gap in a compound that is really a metal, as many with one d electron or a mixed valence are.", "The remaining notes are on the crystal's structure and ground state.", "r²SCAN+U can choose the wrong magnetic order, or give one to a crystal that really has none."], "structure": {"cell": {"a": 5.22, "b": 8.868, "c": 9.16, "alpha": 89.13, "beta": 74.66, "gamma": 74.64}, "sites": [["Cs", "1a", 0, 0, 0], ["Mn", "1e", 0.5, 0.5, 0], ["Mn", "1f", 0.5, 0, 0.5], ["P", "2i", 0.0497, 0.5439, 0.793], ["P", "2i", 0.0941, 0.7614, 0.542], ["P", "2i", 0.4944, 0.2558, 0.7531], ["O", "2i", 0.1447, 0.6033, 0.6307], ["O", "2i", 0.1576, 0.6102, 0.9051], ["O", "2i", 0.1877, 0.2004, 0.4782], ["O", "2i", 0.1901, 0.8815, 0.6079], ["O", "2i", 0.1915, 0.361, 0.7597], ["O", "2i", 0.257, 0.4353, 0.1701], ["O", "2i", 0.3144, 0.6828, 0.3847], ["O", "2i", 0.4362, 0.7047, 0.1045], ["O", "2i", 0.4999, 0.0902, 0.7274]], "relaxed_in": "r²SCAN+U (U = 1.7 eV on Mn)", "starting_structure": "a calculated one from the Materials Project"}, "values": {"band_gap_eV": 1.73, "gap_type": "direct", "least_direct_gap_eV": 1.73, "sizes_of_the_largest_moments_within_atomic_spheres_μB": {"Mn": 4.25}}, "ground_state": {"method": "r²SCAN+U", "program": "dft", "energy_above_hull_meV_per_atom": 1, "band_gap_eV": 0.55, "magnetic_order": "antiferromagnetic"}, "notes_on_the_results": {"notes": ["The remaining notes are on the crystal's structure and ground state.", "The crystal's relaxation began in space group P1 with 27 atoms in the primitive cell, and ended within 0.03 Å of the higher symmetry of space group P-1."]}, "run_times": {"this_property": ["HSE06 single point with band energies (54 atoms, 12 k-points, bands at 8 k-points, spin-polarised): 4.2 min on 32 vCPUs (Intel Xeon)."]}}